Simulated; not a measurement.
{"formula": "Ba2LaWO6", "space_group": "P2_1/c", "property": "refractive index and optical absorption", "method": {"name": "r²SCAN+U by independent particles, moved to HSE06's gap, without excitons, local fields, phonons or spin–orbit coupling", "program": "dft", "known_error": "We have no test on magnets, and in our tests on 54 other crystals with direct gaps over 1.2 eV, it missed the refractive index measured below the gap by 3% on average."}, "notes": ["Those differ slightly, which adds to the error of any difference between the runs, and can by itself fail a check.", "In a magnet one shift for all transitions is crude, and those within an ion's own shell, which colour many such crystals, are missing. If p, d or f levels of W form a band edge, spin–orbit coupling mixes them, which can brighten a weak or forbidden transition, though not one that parity forbids. r²SCAN+U misplaces the f levels of La, so the transitions from or to them are unreliable.", "Spin–orbit coupling, which is left out, may change the gap and this spectrum.", "The onsets share the error of HSE06's gap. In our one test on a magnet of a 4d or 5d metal HSE06's gap was about 2 eV wider than the measured one, and in 44 magnetic insulators of 3d metals it missed by 0.7 eV on average.", "Coordinates of k are in the reciprocal axes of the conventional cell.", "The remaining notes are on the crystal's structure and ground state.", "The gap in r²SCAN+U may be too narrow, but a U on Mo or W can also open a gap in a crystal that is really a metal.", "The magnetic orders were compared without spin–orbit coupling, which is strong on W, and can change which is lowest.", "r²SCAN+U can choose the wrong magnetic order, or give one to a crystal that really has none.", "A U can give moments to a compound with one d electron that really has none, as it does the metal SrVO₃, and VO₂, whose ions really pair."], "caution": "Some of these results are doubtful; see the notes after them.", "structure": {"cell": {"a": 6.111, "b": 6.064, "c": 10.619, "beta": 125.26}, "sites": [["Ba", "4e", 0.2509, 0.0166, 0.7491], ["La", "2a", 0, 0, 0], ["W", "2d", 0.5, 0, 0.5], ["O", "4e", 0.2131, 0.0078, 0.2703], ["O", "4e", 0.274, 0.7042, 0.0306], ["O", "4e", 0.3369, 0.2481, 0.5302]], "relaxed_in": "r²SCAN+U (U = 3 eV on W)", "starting_structure": "a calculated one from the Alexandria database"}, "values": {"refractive_index_at_long_wavelengths": 2.23, "electronic_permittivity": 4.98, "refractive_index_at_589_nm": 2.06, "refractive_index_at_589_nm_by_polarisation": {"perpendicular to the ab plane": 1.97, "along b": 2.1, "along a": 2.1}, "birefringence_at_long_wavelengths": 0.045, "birefringence_at_589_nm": 0.132, "abbe_number": null, "onset_of_direct_absorption_at_1_per_μm_eV": 1.55, "onset_above_band_gap_eV": 0.64, "onset_of_direct_absorption_at_10_per_μm_eV": 1.64, "direct_absorption_at_589_nm_per_μm": 0.12, "efficiency_of_an_ideal_solar_cell_0.5_μm_thick_by_direct_absorption_percent": 10.2}, "ground_state": {"method": "r²SCAN+U", "program": "dft", "energy_above_hull_meV_per_atom": 32, "magnetic_order": "ferromagnetic", "kind_of_order_is_decided_in_this_method": false}, "notes_on_the_results": {"notes": ["Every transition is moved down by 0.14 eV, which makes the least direct gap 1.04 eV, as in HSE06. The band gap in HSE06 is 0.91 eV, and without phonons nothing is absorbed between the two.", "The transition across r²SCAN+U's least direct gap, at a point near k = (0, 0, 0.33), is forbidden or nearly so: its Kane energy 2|p|²/m is under 0.01 eV. No transition at that point up to 3.0 eV higher has a mean Kane energy of 1 eV.", "Direct absorption that is under 1 per μm, but can still matter in a thick piece, begins at the least direct gap of 1.04 eV.", "The polarisations' onsets lie close together: their spread, from where one reaches 1 per μm to where all do, is 0.05 eV.", "Up to 8 eV, the mean ε₂, smoothed, has peaks of 2.7 at 1.7 eV, 4.5 at 5.1 eV, 5.1 at 6.5 eV and 5.1 at 7.2 eV.", "Light of 589 nm lies above the direct gap, so the index there is the real part of a complex one, which we haven't tested and which can change fast with the wavelength. The mean index rises by 0.4305 from 656 to 486 nm, for an Abbe number of 2.5, which doesn't count, since the crystal absorbs at or near those wavelengths.", "Sunlight (AM1.5G) offers 52.1 mA/cm² above the band gap of 0.91 eV, of which a film 500 nm thick on a mirror, with no reflection at its front, absorbs 18.6 by direct transitions. With only the radiative loss of a perfect absorber with that gap, a film's efficiency would be 10.2%.", "HSE06 can hold up moments and open a false gap in a compound of a 4d or 5d metal that is really a metal, as many ruthenates and molybdates are.", "The remaining notes are on the crystal's structure and ground state.", "The lowest calculated mixture of competing phases rests on the fitted energy of W, with which that metal's compounds are usually off by 0.1 eV for each of its atoms, and seldom by over 0.3. Alloys and other metal-rich compounds of W are left out in r²SCAN+U, and one of them might lower the mixture.", "The magnetic order is undecided, since the lowest states are too close to rank with confidence.", "The gap depends on the order: in r²SCAN+U and on the same k-points, another state, with opposed spins and no net moment, has a gap that is 0.21 eV wider."]}, "run_times": {"this_property": ["HSE06 single point with band energies (20 atoms, 24 k-points, bands at 6 k-points, spin-polarised): 2.9 min on 16 vCPUs (AMD EPYC).", "PBEsol+U single point, 2 runs (20 atoms, 8 k-points, spin-polarised): 25 to 26 s each on 4 vCPUs.", "PBEsol+U search for the lowest filling of the orbitals (20 atoms, 8 k-points, spin-polarised, light settings): 1.8 min on 4 vCPUs (AMD EPYC).", "HSE06 single point with band energies (20 atoms, 24 k-points, bands at 6 k-points, spin-polarised): 5.7 min on 16 vCPUs (AMD EPYC).", "r²SCAN+U single point with independent-particle optics, 2 runs (20 atoms, 108 k-points, spin-polarised): 76 s (1 k-point for the optics, 81 empty bands) and 29 min (120 empty bands) on 16 vCPUs (AMD EPYC).", "Together these used 11 vCPU-hours."]}}